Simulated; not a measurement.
{"formula": "Sc2InGe2", "space_group": "P4/mbm", "property": "plasma frequency and Fermi velocity", "method": {"name": "r²SCAN", "program": "The DFT code and BoltzTraP2 26.3.1", "known_error": "In our tests on 28 metals, its plasma frequencies missed the measured ones by 13% in the median and were mostly too high, most of all in the magnets Fe and FeSn, at 1.7 and 2.6 times the measured."}, "notes": ["BoltzTraP2 interpolated the bands from 672 irreducible k-points. The sums over the Fermi surface are at 300 K, without spin–orbit coupling. The plasma frequency is Drude's, unscreened. All electrons are taken to have one mean free path λ, which isn't calculated. Correlations that make electrons heavier are left out."], "values": {"plasma_frequency_eV": 3.4, "rms_fermi_velocity_1e5_m_per_s": 3.98, "resistivity_times_mean_free_path_1e-16_ohm_m2": 18.2, "lowest_plasma_frequency_eV": 3.22, "highest_plasma_frequency_eV": 3.49, "resistivity_times_mean_free_path_along_best_axis_1e-16_ohm_m2": 17.7, "resistivity_times_mean_free_path_along_worst_axis_1e-16_ohm_m2": 19.4}, "structure": {"cell": {"a": 7.075, "c": 3.946}, "sites": [["Sc", "4g", 0.1764, 0.6764, 0], ["In", "2b", 0, 0, 0.5], ["Ge", "4h", 0.3759, 0.8759, 0.5]], "relaxed_in": "r²SCAN", "starting_structure": "a calculated one from the Alexandria database"}, "ground_state": {"method": "r²SCAN", "program": "dft", "energy_above_hull_meV_per_atom": 70, "magnetic_order": "none"}, "notes_on_the_results": {"notes": ["The plasma frequency is 3.49 eV in the ab plane and 3.22 along c, with a root mean square of 3.40. On their own k-mesh, these sums have 0.55 states per eV and atom at the Fermi level.", "The resistivity times λ is 17.7 × 10⁻¹⁶ Ω m² in the ab plane and 19.4 along c, with a harmonic mean of 18.2."]}, "run_times": {"this_property": ["r²SCAN single point with band energies (10 atoms, 216 k-points, bands at 54 k-points): 35 s on 4 vCPUs (Intel Xeon).", "r²SCAN single point with band energies, 6 runs (10 atoms, 216 k-points): from 6 s (bands at 120 k-points) to 14 s (bands at 320 k-points) on 16 vCPUs (AMD EPYC), summing to 63 s.", "BoltzTraP2, band interpolation and Boltzmann transport, 4 runs (10 atoms, 5 bands): from 5 s (54 irreducible k-points) to 5 s (672 irreducible k-points) on 4 vCPUs (AMD EPYC), summing to 20 s.", "Together these used 20 vCPU-minutes."]}}